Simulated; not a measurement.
{"formula": "ScIn(PO4)2", "space_group": "I-4m2", "property": "electric field gradients and quadrupole couplings", "method": {"name": "r²SCAN", "program": "dft", "known_error": "In our tests on 74 crystals, 83 quadrupole couplings of various elements lay typically 10% from the measured ones, and within 25% four times in five, though small ones can be far off."}, "notes": ["The gradients are for atoms at rest. Vzz is the tensor's principal value of largest size. A coupling is the size of eQVzz/h, for the isotope's tabulated quadrupole moment Q (Stone, IAEA, INDC(NDS)-0833, 2021). A site's number counts its element's sites in the structure's order.", "Spin–orbit coupling is left out, which can move the gradients at and beside In. In our tests it moved some heavy elements' by next to nothing, and Bi's in Bi₂Se₃ by over half.", "The remaining notes are on the crystal's structure and ground state.", "The gap in r²SCAN is typically 20 to 30% too narrow, by our tests."], "structure": {"cell": {"a": 6.642, "c": 5.847}, "sites": [["Sc", "2a", 0, 0, 0], ["In", "2c", 0, 0.5, 0.25], ["P", "2b", 0, 0, 0.5], ["P", "2d", 0, 0.5, 0.75], ["O", "8i", 0.177, 0, 0.6698], ["O", "8i", 0.319, 0, 0.0848]], "relaxed_in": "r²SCAN", "starting_structure": "a calculated one, made by putting other elements into a structure from the Materials Project or the Crystallography Open Database and relaxing it with the learned potential PET-OMat"}, "values": {"sites": {"Sc": {"Vzz_1e21_V_per_m2": -0.4, "asymmetry": 0.0, "isotope": "45Sc", "quadrupole_coupling_size_MHz": 2.11, "highest_NQR_line_MHz": 0.452}, "In": {"Vzz_1e21_V_per_m2": -0.86, "asymmetry": 0.0, "Vzz_axis": "along c", "isotope": "115In", "quadrupole_coupling_size_MHz": 16.1, "highest_NQR_line_MHz": 2.68}, "P1": {"Vzz_1e21_V_per_m2": -1.05, "asymmetry": 0.0}, "P2": {"Vzz_1e21_V_per_m2": -0.52, "asymmetry": 0.0}, "O1": {"Vzz_1e21_V_per_m2": 9.69, "asymmetry": 0.42, "isotope": "17O", "quadrupole_coupling_size_MHz": 6.0, "highest_NQR_line_MHz": 1.74}, "O2": {"Vzz_1e21_V_per_m2": 9.3, "asymmetry": 0.4, "isotope": "17O", "quadrupole_coupling_size_MHz": 5.76, "highest_NQR_line_MHz": 1.68}}}, "ground_state": {"method": "r²SCAN", "program": "dft", "energy_above_hull_meV_per_atom": 17, "magnetic_order": "none"}, "notes_on_the_results": {"notes": ["By Löwdin's projections, In's p orbital along the axis of Vzz holds 0.37 electrons, and the two across it 0.39 each on average. These counts move charge from anions to cations, so they compare only between sites with like neighbours, and to about 0.03 electron. In our tests an imbalance of under 0.2 electron followed the gradient poorly."]}, "run_times": {"this_property": ["r²SCAN single point with electric field gradients (12 atoms, 7×7×7 k-mesh): 10 s on 4 vCPUs (AMD EPYC).", "r²SCAN single point (12 atoms, 7×7×7 k-mesh): 13 s on 4 vCPUs (AMD EPYC).", "Together these used 92 vCPU-seconds."]}}